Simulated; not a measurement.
{"formula": "Tl2CdNpS4", "space_group": "P2/m", "property": "magnetic ground state among collinear orders", "method": {"name": "r²SCAN+rVV10", "program": "dft", "known_error": "On compounds of Ce, Yb and the actinides in our tests, it told rightly whether a magnet has a net moment or is an antiferromagnet in 29 of 41, and gave moments to 30 of 43 that have no magnetic order."}, "notes": ["The moments are spins alone, and a site's is that within a sphere whose radius is about 0.4 of its atom's shortest bond.", "A label such as S1 counts that element's sites, in the structure's order.", "The values with spin–orbit coupling rest on a further run, with no atom moved and the spins started along c. All the others leave it out. A small change in an actinide's spin doesn't show that the coupling matters little.", "A partly filled 5f shell has several states in r²SCAN, and a calculation can end in one that is up to 0.1 eV per atom above the lowest, with another gap and another ranking of the magnetic orders.", "The moments on neptunium are the spins alone, without the orbital moment, which opposes the spin and is usually as large or larger. The real moments on neptunium, and their order, may be quite different, or they may vanish.", "r²SCAN puts the filled 5f levels of neptunium too high and the empty ones too low, so the real gap may be much wider than r²SCAN's."], "caution": "Some of these results are doubtful; see the notes after them.", "values": {"magnetic_order": "antiferromagnetic", "kind_of_order_is_decided_in_this_method": true, "net_moment_μB_per_formula_unit": 0.0, "site_moments_μB": {"Np": [2.96, -2.96], "S1": [0.04, -0.04], "S2": [0.05, -0.05]}, "with_spin_orbit": {"sizes_of_spin_moments_μB": {"Np": 2.79}}, "without_it_on_the_same_k_points": {"sizes_of_spin_moments_μB": {"Np": 2.96}}, "list_of_orders": [{"order": "the ground state's order (spins opposed in none of the Np–Np pairs at 4.01 Å, none at 6.71 Å and all at 7.85 Å)", "energy_meV_per_magnetic_atom": -1.8}, {"order": "spins opposed in none of the Np–Np pairs at 4.01 Å, all at 6.71 Å and none at 7.85 Å", "energy_meV_per_magnetic_atom": -0.7}, {"order": "parallel spins", "energy_meV_per_magnetic_atom": 0}, {"order": "spins opposed in none of the Np–Np pairs at 4.01 Å, all at 6.71 Å and all at 7.85 Å", "energy_meV_per_magnetic_atom": 0.2}, {"order": "spins opposed in all of the Np–Np pairs at 4.01 Å, all at 6.71 Å and none at 7.85 Å", "energy_meV_per_magnetic_atom": 1.4}]}, "structure": {"cell": {"a": 6.705, "b": 4.008, "c": 7.854, "beta": 107.77}, "sites": [["Tl", "1a", 0, 0, 0], ["Tl", "1e", 0.5, 0.5, 0], ["Cd", "1f", 0, 0.5, 0.5], ["Np", "1g", 0.5, 0, 0.5], ["S", "2m", 0.2376, 0, 0.6971], ["S", "2n", 0.2739, 0.5, 0.2951]], "relaxed_in": "r²SCAN+rVV10", "starting_structure": "a calculated one from the Alexandria database"}, "ground_state": {"method": "r²SCAN+rVV10", "program": "dft", "energy_above_hull_meV_per_atom": 24}, "notes_on_the_results": {"notes": ["By their coarse meshes of k-points, the list's energies can be several meV off.", "Spins are parallel out to 7.81 Å, and opposed in all of the Np–Np pairs at 7.85 Å and in none at 8.02 Å. The spins form alternating (001) layers, 7.5 Å apart.", "This is the lowest state found from nine collinear starts. The list's distances and energies, per Np, are from rougher runs with fewer k-points, on the structure relaxed from parallel spins. With the full k-points, and relaxed only where that promised a gain, this state lies 2.6 meV per Np below parallel spins. Relaxing this order promised next to no gain, so its structure is the one to which the parallel start relaxed. The list leaves out further states, from +2.0 up."]}}